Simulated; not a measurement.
{"material": "amorphous SiO₂/largely crystalline HfO₂ with an oxide layer of 75% Ta and 25% Ca", "family": "dipole layers between amorphous silica and largely crystalline hafnia", "design": {"dopant": "Ca", "codopant": "Ta", "share": 75}, "added_cations_1e14_per_cm2": {"Ca": 1.81, "Ta": 5.44}, "method": "Learned potentials made this structure. NEP89 quenched the two films, and PET-MAD relaxed them, and then, with every mass set to 25 u, melted the middle of the stack at 5000 K, held it at 3200 K for 4.5 ps, cooled it to 1400 K in 9 ps and then to 100 K, and relaxed it. r²SCAN at 500 eV (PAW, Γ point, dipole correction) then relaxed it for up to 12 steps, towards 0.12 eV/Å. Atoms tagged 0 stayed where the potentials put them, and those tagged 2 moved as one body. The undoped stacks' and crystalline oxides' values were calculated beforehand in the DFT code, with the same PAW files. A threshold shift is the vacuum step of a blank, which is the same stack with a layer of HfO₂, less this stack's.", "check_against_measurements": "This method missed its check: for six elements, differences between mean shifts were 0.32 V off, where 0.25 was allowed and predicting no change gives 0.44. That supports a large change's direction, and not its size. The other quantities are unchecked. No measured shift was compared for Ca.", "limits": "There is no silicon channel, gate metal or fixed charge, and the layer was put at the interface by hand. The potentials have no explicit long-range electrostatics. PET-MAD's energies favour large dipoles more than r²SCAN's do, so it probably exaggerates differences between layers. The slab's free faces can set its gap. The melt's height is fixed by an assumed volume for each oxide, which the added thickness mostly repeats.", "note": "This is one small glass. Its step scatters from glass to glass by 0.6 to 1.2 V, depending on the layer, so only the mean of many is a prediction. A state's shares are as the DFT code divides it among the atoms, and another division would give other shares.", "zero_of_the_shifts": "The blank only adds HfO₂ to HfO₂, which should shift nothing, yet its vacuum step lies 0.26 ± 0.05 V from that of the stack with no layer, for an unknown cause. So the zero of these shifts is unsure by about that much, and those from the blank were mostly more negative than the measured ones.", "threshold_shift_of_all_cells_V": {"mean": -0.268, "standard_error": 0.07, "cells": 128, "mean_from_the_stack_with_no_layer": -0.003}, "r2SCAN": {"vacuum_step_hafnia_less_silica_eV": -2.039, "slab_gap_eV": 3.594, "highest_filled_state_shares": {"Si": 0.04, "O": 0.93, "Hf": 0.0, "Ca": 0.02, "Ta": 0.0}, "lowest_empty_state_shares": {"Si": 0.0, "O": 0.4, "Hf": 0.07, "Ca": 0.0, "Ta": 0.53}, "threshold_shift_V": 1.188, "largest_force_left_eV_per_angstrom": 0.087, "dopants": {"Ca": {"effective_coordination_number": 4.62, "oxygen_bond_angstrom": 2.318, "share_of_its_oxygens_on_Si": 0.25, "share_of_its_oxygens_on_Hf": 0.88}, "Ta": {"effective_coordination_number": 4.63, "oxygen_bond_angstrom": 1.91, "share_of_its_oxygens_on_Si": 0.16, "share_of_its_oxygens_on_Hf": 0.68}}, "Si_O_Si_bridges": 44, "oxygens_on_one_Si": 8, "O_O_bonds": 0}, "structure_from_the_learned_potentials": {"cell_angstrom": [10.5, 10.5, 30.0], "elements": "Si O Si O O O O O O Si O O O O Si Si O Si O Si O O O O Si O Si Si O O Si O O Si Si Si O O O Si O Si O O O Si Si Si Si O O O O O O O O O O O Si Si O O Si O O Si O O O O O O O Hf Hf O O Hf O O O Hf O O Hf O Hf O O Hf O Hf O O Hf Hf O O Hf O O Hf O O O O Hf Hf Hf O O O O O Hf O Hf O O O O O O O O Hf Hf O O O Hf Hf Hf O O O O O O Hf Hf O Ca O O Ca Ta O Ta O O O O O O Ta O Ta O O Ta Ta O O O O O", "tags": "0001010000110101000111100111100111110110010100100001100100011101111000111121211111212121212121111122121121212222111221222221121112212212122212221111111111111111111111111", "positions_angstrom": [[9.522, 5.212, 6.66], [1.116, 10.161, 7.87], [8.882, 2.516, 6.653], [9.731, 9.458, 14.495], [2.77, 6.05, 5.827], [8.73, 3.096, 12.846], [8.828, 3.955, 5.876], [6.67, 3.954, 9.226], [2.35, 8.626, 5.945], [1.227, 9.735, 6.28], [0.102, 7.26, 13.335], [0.316, 4.803, 12.157], [7.623, 1.512, 6.386], [4.557, 8.201, 10.377], [9.323, 7.994, 6.599], [3.33, 4.347, 9.413], [2.025, 3.406, 5.565], [4.542, 7.228, 9.11], [2.175, 1.933, 7.615], [2.356, 2.126, 11.113], [8.851, 0.558, 10.937], [0.277, 1.462, 9.384], [3.569, 2.153, 12.184], [5.944, 7.46, 8.291], [6.15, 8.318, 6.911], [4.525, 9.57, 12.571], [10.258, 6.359, 12.068], [10.052, 8.222, 9.706], [2.73, 0.951, 9.982], [8.635, 5.38, 8.027], [1.447, 2.0, 6.158], [6.443, 9.967, 10.646], [6.072, 2.26, 11.179], [6.685, 7.636, 13.869], [9.274, 4.295, 11.899], [10.464, 0.612, 10.723], [1.71, 0.561, 5.437], [4.321, 3.112, 9.516], [6.468, 7.861, 12.284], [3.375, 7.465, 6.395], [9.518, 6.581, 5.817], [5.152, 2.42, 12.514], [7.717, 8.217, 6.492], [4.114, 5.752, 9.764], [3.365, 7.484, 8.021], [2.111, 4.739, 6.541], [9.678, 7.9, 14.523], [8.258, 4.146, 9.002], [6.875, 0.624, 7.552], [3.033, 4.495, 7.836], [9.944, 7.774, 8.105], [8.156, 7.251, 14.44], [0.952, 1.453, 11.768], [5.924, 9.937, 7.004], [8.842, 2.826, 8.25], [8.516, 8.539, 10.124], [4.935, 7.755, 5.94], [0.576, 4.932, 7.039], [10.242, 9.147, 5.911], [0.365, 9.542, 10.32], [7.932, 10.043, 10.022], [5.815, 2.669, 9.642], [5.98, 1.523, 8.544], [0.109, 6.992, 10.61], [5.499, 8.912, 11.471], [9.024, 3.954, 10.381], [8.674, 5.813, 12.138], [1.67, 0.915, 8.768], [10.326, 1.927, 6.281], [8.086, 10.448, 8.397], [2.184, 3.644, 10.406], [4.532, 9.753, 16.493], [6.295, 8.955, 14.723], [10.151, 0.621, 19.012], [1.43, 4.661, 24.558], [1.55, 10.276, 19.294], [8.436, 6.106, 23.028], [1.381, 8.97, 20.862], [2.355, 7.625, 16.315], [10.264, 7.578, 20.37], [0.61, 8.424, 18.574], [9.696, 4.422, 15.194], [6.679, 2.27, 22.552], [9.988, 2.156, 20.395], [1.424, 2.217, 24.496], [10.102, 6.2, 18.774], [3.179, 3.513, 24.134], [1.387, 6.339, 20.953], [6.68, 3.52, 24.139], [3.183, 0.779, 14.933], [4.934, 9.911, 24.555], [3.38, 2.434, 20.389], [10.177, 7.513, 22.537], [2.916, 7.571, 20.492], [8.299, 1.058, 20.888], [2.005, 10.1, 17.23], [7.962, 10.334, 19.097], [4.844, 10.332, 14.345], [6.684, 10.24, 22.742], [8.436, 9.918, 24.553], [6.526, 2.621, 20.523], [3.184, 4.984, 22.743], [4.885, 3.818, 20.74], [6.883, 7.575, 20.296], [10.18, 10.239, 22.731], [6.92, 1.665, 18.661], [3.178, 2.263, 22.547], [5.707, 6.459, 14.451], [4.934, 0.854, 23.033], [10.183, 8.767, 24.121], [1.431, 0.851, 23.02], [10.172, 2.267, 22.541], [3.079, 1.161, 18.839], [3.137, 3.866, 18.978], [8.525, 6.268, 20.903], [8.432, 2.225, 24.504], [4.934, 6.102, 23.031], [1.604, 2.215, 16.678], [3.185, 8.765, 24.125], [6.694, 7.518, 22.546], [3.187, 7.511, 22.542], [3.185, 10.236, 22.734], [4.928, 4.663, 24.563], [7.329, 6.537, 18.67], [4.878, 6.635, 20.56], [1.433, 7.47, 24.49], [4.986, 1.239, 20.895], [0.077, 3.436, 16.949], [8.542, 4.945, 19.133], [8.443, 7.474, 24.503], [6.682, 4.991, 22.749], [8.637, 8.793, 20.326], [8.431, 0.858, 23.026], [1.432, 6.097, 23.024], [4.491, 5.222, 18.856], [4.926, 2.22, 24.508], [8.355, 9.736, 17.334], [4.938, 7.471, 24.501], [8.433, 4.668, 24.56], [10.182, 4.984, 22.739], [8.396, 3.566, 20.601], [6.688, 8.768, 24.131], [10.179, 3.514, 24.13], [1.434, 9.911, 24.545], [10.279, 10.285, 16.39], [6.783, 3.345, 15.33], [4.926, 1.959, 16.867], [6.977, 8.085, 16.89], [0.914, 6.83, 17.337], [6.366, 9.126, 19.206], [3.662, 8.376, 17.443], [4.987, 7.111, 17.527], [9.477, 1.857, 15.727], [10.37, 3.485, 18.954], [3.295, 4.803, 14.854], [8.37, 3.746, 17.36], [6.417, 4.124, 18.942], [6.448, 3.05, 17.301], [5.318, 3.897, 13.152], [3.123, 1.131, 16.775], [1.157, 5.049, 16.911], [10.163, 7.346, 16.023], [8.59, 3.108, 14.729], [5.013, 4.749, 14.847], [5.211, 4.564, 16.886], [2.79, 6.599, 18.672], [5.742, 1.399, 13.626], [3.405, 9.084, 19.229], [1.439, 1.392, 20.826]]}, "structure_after_r2SCAN": {"cell_angstrom": [10.5, 10.5, 30.0], "elements": "Si O Si O O O O O O Si O O O O Si Si O Si O Si O O O O Si O Si Si O O Si O O Si Si Si O O O Si O Si O O O Si Si Si Si O O O O O O O O O O O Si Si O O Si O O Si O O O O O O O Hf Hf O O Hf O O O Hf O O Hf O Hf O O Hf O Hf O O Hf Hf O O Hf O O Hf O O O O Hf Hf Hf O O O O O Hf O Hf O O O O O O O O Hf Hf O O O Hf Hf Hf O O O O O O Hf Hf O Ca O O Ca Ta O Ta O O O O O O Ta O Ta O O Ta Ta O O O O O", "tags": "0001010000110101000111100111100111110110010100100001100100011101111000111121211111212121212121111122121121212222111221222221121112212212122212221111111111111111111111111", "positions_angstrom": [[9.522, 5.212, 6.66], [1.116, 10.161, 7.87], [8.882, 2.516, 6.653], [9.612, 9.867, 14.319], [2.77, 6.05, 5.827], [8.732, 3.278, 12.872], [8.828, 3.955, 5.876], [6.67, 3.954, 9.226], [2.35, 8.626, 5.945], [1.227, 9.735, 6.28], [-0.042, 7.535, 13.328], [0.291, 4.996, 12.219], [7.623, 1.512, 6.386], [4.504, 8.255, 10.341], [9.323, 7.994, 6.599], [3.326, 4.362, 9.41], [2.025, 3.406, 5.565], [4.542, 7.228, 9.11], [2.175, 1.933, 7.615], [2.314, 2.165, 11.1], [8.806, 0.62, 10.917], [0.276, 1.495, 9.36], [3.516, 2.205, 12.184], [5.944, 7.46, 8.291], [6.15, 8.318, 6.911], [4.4, 9.813, 12.452], [10.197, 6.538, 12.107], [10.016, 8.277, 9.694], [2.711, 0.971, 9.998], [8.635, 5.38, 8.027], [1.447, 2.0, 6.158], [6.378, 10.074, 10.552], [6.026, 2.349, 11.209], [6.539, 7.91, 13.839], [9.273, 4.45, 11.891], [10.418, 0.673, 10.706], [1.71, 0.561, 5.437], [4.303, 3.115, 9.497], [6.378, 8.112, 12.258], [3.375, 7.465, 6.395], [9.518, 6.581, 5.817], [5.079, 2.56, 12.514], [7.717, 8.217, 6.492], [4.126, 5.759, 9.77], [3.365, 7.484, 8.021], [2.111, 4.739, 6.541], [9.547, 8.309, 14.442], [8.258, 4.146, 9.002], [6.875, 0.624, 7.552], [3.033, 4.495, 7.836], [9.944, 7.774, 8.105], [8.032, 7.662, 14.406], [0.908, 1.509, 11.751], [5.924, 9.937, 7.004], [8.842, 2.826, 8.25], [8.479, 8.578, 10.132], [4.935, 7.755, 5.94], [0.576, 4.932, 7.039], [10.242, 9.147, 5.911], [0.315, 9.608, 10.304], [7.9, 10.084, 10.015], [5.798, 2.678, 9.638], [5.98, 1.523, 8.544], [0.09, 7.087, 10.631], [5.386, 9.089, 11.398], [9.048, 4.04, 10.384], [8.627, 5.952, 12.127], [1.67, 0.915, 8.768], [10.326, 1.927, 6.281], [8.086, 10.448, 8.397], [2.166, 3.682, 10.4], [4.417, 10.253, 16.483], [5.985, 9.166, 14.702], [9.964, 1.221, 19.004], [1.235, 5.292, 24.544], [1.373, 10.89, 19.261], [8.24, 6.737, 23.014], [1.193, 9.573, 20.83], [2.166, 8.249, 16.294], [10.077, 8.189, 20.35], [0.406, 9.037, 18.546], [9.542, 4.853, 15.158], [6.483, 2.902, 22.538], [9.804, 2.752, 20.38], [1.228, 2.849, 24.481], [9.913, 6.805, 18.759], [2.984, 4.145, 24.12], [1.192, 6.946, 20.937], [6.485, 4.152, 24.124], [3.011, 1.179, 14.903], [4.738, 10.543, 24.54], [3.19, 3.047, 20.353], [9.982, 8.144, 22.523], [2.723, 8.17, 20.476], [8.104, 1.661, 20.867], [1.823, 10.713, 17.213], [7.804, 10.919, 19.054], [4.575, 10.576, 14.266], [6.488, 10.872, 22.727], [8.241, 10.549, 24.538], [6.342, 3.217, 20.509], [2.988, 5.616, 22.728], [4.712, 4.429, 20.718], [6.7, 8.178, 20.28], [9.984, 10.871, 22.716], [6.746, 2.232, 18.646], [2.983, 2.894, 22.532], [5.655, 6.642, 14.337], [4.738, 1.486, 23.018], [9.988, 9.398, 24.106], [1.236, 1.483, 23.005], [9.977, 2.898, 22.526], [2.896, 1.774, 18.804], [2.986, 4.488, 18.937], [8.338, 6.877, 20.887], [8.236, 2.856, 24.49], [4.738, 6.734, 23.017], [1.588, 2.916, 16.596], [2.989, 9.397, 24.11], [6.498, 8.15, 22.532], [2.992, 8.143, 22.528], [2.99, 10.868, 22.72], [4.732, 5.295, 24.548], [7.118, 7.112, 18.667], [4.693, 7.246, 20.537], [1.237, 8.101, 24.476], [4.791, 1.855, 20.871], [-0.037, 3.987, 16.951], [8.366, 5.538, 19.117], [8.248, 8.106, 24.488], [6.487, 5.622, 22.734], [8.452, 9.396, 20.298], [8.236, 1.49, 23.012], [1.237, 6.729, 23.01], [4.365, 5.811, 18.826], [4.731, 2.852, 24.494], [8.174, 10.305, 17.287], [4.743, 8.102, 24.486], [8.237, 5.3, 24.545], [9.987, 5.616, 22.724], [8.217, 4.163, 20.576], [6.493, 9.399, 24.116], [9.983, 4.146, 24.116], [1.239, 10.543, 24.531], [10.123, 10.65, 16.271], [6.7, 3.713, 15.328], [4.756, 2.546, 16.794], [6.773, 8.646, 16.889], [0.754, 7.412, 17.343], [6.194, 9.715, 19.174], [3.481, 8.94, 17.449], [4.784, 7.643, 17.527], [9.425, 2.322, 15.836], [10.23, 4.077, 18.95], [3.141, 5.217, 14.759], [8.217, 4.325, 17.373], [6.247, 4.697, 18.924], [6.319, 3.605, 17.286], [5.154, 4.044, 13.144], [2.986, 1.708, 16.706], [0.961, 5.647, 16.872], [10.009, 7.923, 16.003], [8.51, 3.465, 14.732], [4.847, 5.019, 14.785], [5.095, 5.094, 16.829], [2.568, 7.212, 18.648], [5.644, 1.562, 13.672], [3.228, 9.679, 19.219], [1.259, 2.002, 20.809]]}, "run_times": ["melt and quench of 2 cells with the learned potential PET-MAD, 64 runs (169 atoms): 2,121 to 4,996 s each on 4 vCPUs (AMD EPYC, Intel Xeon).", "r²SCAN relaxation, 128 runs (169 atoms): 104 to 1,045 s each on 16 vCPUs (AMD EPYC, Intel Xeon).", "HSE06 single point, 4 runs (169 atoms): 406 to 755 s each on 16 vCPUs (AMD EPYC)."]}